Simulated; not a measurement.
{"series": "Ions by the loss of F from MoF5X, in the gas", "what_changes": "the ligand X", "about": "These values are gathered from the members' own records, and the series may have further members that aren't given here. A pair of members is compared in the methods that have both. The methods disagree on it if two put it in opposite orders, each by more than any stated margin, and it's otherwise too close to tell if one is within that margin. Signs are counted likewise. A percentage is null where the mean size is within the margin. Agreement between methods doesn't show that they're right.", "quantities": [{"quantity": "the threshold at 0 K of dissociative attachment, with the electron on what is lost, in eV", "methods_and_checks": ["A threshold is the least energy that an electron has to bring for the parts at rest, with no barrier or resonance calculated, and a negative one means that the step gives out energy. Single points in PySCF, in a triple-zeta basis with diffuse functions (quadruple zeta for CCSD(T)), on ωB97X-D3(BJ) structures, with a shared spin–orbit shift and, unless the value is vertical, zero-point energy. A member may never have been made. Each ion has the lowest form that any start reached. Other isomers weren't searched for, and may lie lower. Thresholds of attachment aren't checked against measurements."], "members": [{"member": "e⁻ + MoHF5 → MoHF4 + F⁻ (X = H)", "ωB97M-V": -0.07, "PBE0-D3(BJ)": 0.12, "r²SCAN-D4": 0.52, "B2GP-PLYP-D3(BJ)": 0.04, "CCSD(T)": 0.03}, {"member": "e⁻ + MoMeF5 → MoMeF4 + F⁻ (X = Me)", "ωB97M-V": -0.23, "PBE0-D3(BJ)": -0.09, "r²SCAN-D4": 0.35, "B2GP-PLYP-D3(BJ)": -0.14, "CCSD(T)": -0.14}, {"member": "e⁻ + Mo(iPr)F5 → Mo(iPr)F4 + F⁻ (X = iPr, isopropyl)", "ωB97M-V": -0.08, "PBE0-D3(BJ)": 0.05, "r²SCAN-D4": 0.49, "B2GP-PLYP-D3(BJ)": 0.0}, {"member": "e⁻ + Mo(tBu)F5 → Mo(tBu)F4 + F⁻ (X = tBu, tert-butyl)", "ωB97M-V": -0.12, "PBE0-D3(BJ)": 0.01, "r²SCAN-D4": 0.47, "B2GP-PLYP-D3(BJ)": -0.03}, {"member": "e⁻ + Mo(CF3)F5 → Mo(CF3)F4 + F⁻ (X = CF3, trifluoromethyl)", "ωB97M-V": -0.01, "PBE0-D3(BJ)": 0.15, "r²SCAN-D4": 0.6, "B2GP-PLYP-D3(BJ)": 0.13}, {"member": "e⁻ + Mo(vinyl)F5 → Mo(vinyl)F4 + F⁻ (X = vinyl, vinyl)", "ωB97M-V": -0.35, "PBE0-D3(BJ)": -0.2, "r²SCAN-D4": 0.25, "B2GP-PLYP-D3(BJ)": -0.26}, {"member": "e⁻ + MoPhF5 → MoPhF4 + F⁻ (X = Ph)", "ωB97M-V": -0.44, "PBE0-D3(BJ)": -0.3, "r²SCAN-D4": 0.17, "B2GP-PLYP-D3(BJ)": -0.33}, {"member": "e⁻ + Mo(SiH3)F5 → Mo(SiH3)F4 + F⁻ (X = SiH3, silyl)", "ωB97M-V": 0.14, "PBE0-D3(BJ)": 0.21, "r²SCAN-D4": 0.57, "B2GP-PLYP-D3(BJ)": 0.15, "CCSD(T)": 0.17}, {"member": "e⁻ + Mo(SiMe3)F5 → Mo(SiMe3)F4 + F⁻ (X = SiMe3, trimethylsilyl)", "ωB97M-V": 0.29, "PBE0-D3(BJ)": 0.34, "r²SCAN-D4": 0.69, "B2GP-PLYP-D3(BJ)": 0.25}, {"member": "e⁻ + MoF6 → MoF5 + F⁻ (X = F)", "ωB97M-V": 0.21, "PBE0-D3(BJ)": 0.38, "r²SCAN-D4": 0.88, "B2GP-PLYP-D3(BJ)": 0.41, "CCSD(T)": 0.36}, {"member": "e⁻ + MoF5Cl → MoF4Cl + F⁻ (X = Cl)", "ωB97M-V": -0.13, "PBE0-D3(BJ)": 0.08, "r²SCAN-D4": 0.58, "B2GP-PLYP-D3(BJ)": 0.13, "CCSD(T)": 0.05}, {"member": "e⁻ + MoF5(NCO) → MoF4(NCO) + F⁻ (X = NCO, isocyanato)", "ωB97M-V": 0.04, "PBE0-D3(BJ)": 0.29, "r²SCAN-D4": 0.78, "B2GP-PLYP-D3(BJ)": 0.33}, {"member": "e⁻ + MoF5(NH2) → MoF4(NH2) + F⁻ (X = NH2, amido)", "ωB97M-V": -0.3, "PBE0-D3(BJ)": -0.12, "r²SCAN-D4": 0.34, "B2GP-PLYP-D3(BJ)": -0.07, "CCSD(T)": -0.12}, {"member": "e⁻ + MoF5(NHMe) → MoF4(NHMe) + F⁻ (X = NHMe, methylamido)", "ωB97M-V": -0.23, "PBE0-D3(BJ)": -0.04, "r²SCAN-D4": 0.43, "B2GP-PLYP-D3(BJ)": 0.03}, {"member": "e⁻ + MoF5(NHtBu) → MoF4(NHtBu) + F⁻ (X = NHtBu, tert-butylamido)", "ωB97M-V": -0.27, "PBE0-D3(BJ)": -0.09, "r²SCAN-D4": 0.37, "B2GP-PLYP-D3(BJ)": -0.01}, {"member": "e⁻ + MoF5(NiPr2) → MoF4(NiPr2) + F⁻ (X = NiPr2, diisopropylamido)", "ωB97M-V": -0.17, "PBE0-D3(BJ)": 0.0, "r²SCAN-D4": 0.47, "B2GP-PLYP-D3(BJ)": 0.11}, {"member": "e⁻ + MoF5(hmds) → MoF4(hmds) + F⁻ (X = hmds, bis(trimethylsilyl)amido)", "ωB97M-V": -0.13, "PBE0-D3(BJ)": 0.0, "r²SCAN-D4": 0.52, "B2GP-PLYP-D3(BJ)": 0.08}, {"member": "e⁻ + MoF5(OH) → MoF4(OH) + F⁻ (X = OH, hydroxo)", "ωB97M-V": -0.01, "PBE0-D3(BJ)": 0.17, "r²SCAN-D4": 0.64, "B2GP-PLYP-D3(BJ)": 0.2, "CCSD(T)": 0.13}, {"member": "e⁻ + MoF5(SH) → MoF4(SH) + F⁻ (X = SH, sulfanyl)", "ωB97M-V": -0.5, "PBE0-D3(BJ)": -0.29, "r²SCAN-D4": 0.17, "B2GP-PLYP-D3(BJ)": -0.22, "CCSD(T)": -0.3}, {"member": "e⁻ + MoF5(SMe) → MoF4(SMe) + F⁻ (X = SMe, methanethiolato)", "ωB97M-V": -0.44, "PBE0-D3(BJ)": -0.23, "r²SCAN-D4": 0.22, "B2GP-PLYP-D3(BJ)": -0.13}], "agreement": {"margin": 0.05, "all methods": {"on_each_member's_sign": {"agree": 3, "disagree": 14, "too_close_to_tell": 3}, "on_each_pair's_order": {"agree": 136, "disagree": 11, "too_close_to_tell": 43}}, "PBE0-D3(BJ) against ωB97M-V": {"on_each_member's_sign": {"agree": 10, "disagree": 2, "too_close_to_tell": 8}, "on_each_pair's_order": {"agree": 156, "disagree": 1, "too_close_to_tell": 33}, "mean_difference": 0.162, "mean_absolute_difference_as_percent_of_the_mean_size": 77.9, "mean_absolute_difference_in_changes_between_members_as_percent_of_their_mean_size": 21.1}, "r²SCAN-D4 against ωB97M-V": {"on_each_member's_sign": {"agree": 3, "disagree": 14, "too_close_to_tell": 3}, "on_each_pair's_order": {"agree": 150, "disagree": 5, "too_close_to_tell": 35}, "mean_difference": 0.616, "mean_absolute_difference_as_percent_of_the_mean_size": 295.9, "mean_absolute_difference_in_changes_between_members_as_percent_of_their_mean_size": 33.6}, "B2GP-PLYP-D3(BJ) against ωB97M-V": {"on_each_member's_sign": {"agree": 9, "disagree": 3, "too_close_to_tell": 8}, "on_each_pair's_order": {"agree": 142, "disagree": 10, "too_close_to_tell": 38}, "mean_difference": 0.174, "mean_absolute_difference_as_percent_of_the_mean_size": 85.3, "mean_absolute_difference_in_changes_between_members_as_percent_of_their_mean_size": 46.7}, "CCSD(T) against ωB97M-V": {"on_each_member's_sign": {"agree": 5, "disagree": 0, "too_close_to_tell": 3}, "on_each_pair's_order": {"agree": 25, "disagree": 0, "too_close_to_tell": 3}, "mean_difference": 0.134, "mean_absolute_difference_as_percent_of_the_mean_size": 67.3, "mean_absolute_difference_in_changes_between_members_as_percent_of_their_mean_size": 24.0}}}, {"quantity": "the threshold at 0 K of dissociative ionisation, in eV", "methods_and_checks": ["A threshold is the least energy that an electron has to bring for the parts at rest, with no barrier or resonance calculated, and a negative one means that the step gives out energy. Single points in PySCF, in a triple-zeta basis with diffuse functions (quadruple zeta for CCSD(T)), on ωB97X-D3(BJ) structures, with a shared spin–orbit shift and, unless the value is vertical, zero-point energy. A member may never have been made. Each ion has the lowest form that any start reached. Other isomers weren't searched for, and may lie lower. The check that follows covers only the members that are marked as within it. On 16 measured thresholds of dissociative ionisation (of halomethanes, three hydrides and three carbonyls), ωB97M-V is off by a mean of 0.25 eV (2.1%), which passes the limit of 3% that was set beforehand, as do its trends."], "members": [{"member": "e⁻ + MoHF5 → MoHF4⁺ (rearranged) + F + 2 e⁻ (X = H)", "note": "MoHF4⁺ has 1 stretched or broken Mo–H bond (2.77 Å) and 1 new F–H contact at a bonding distance (0.94 Å). So this value isn't comparable with an intact ion's. CCSD(T) is unsure, since its triples move it by 0.74 eV for this value. In ωB97M-V, MoHF4⁺ is a mixture of spins (⟨S²⟩ is 0.98, against 0.00 for a pure singlet), and no energy is corrected for that. Its own record has more doubts.", "ωB97M-V": 12.52, "PBE0-D3(BJ)": 12.65, "r²SCAN-D4": 13.4, "B2GP-PLYP-D3(BJ)": 12.76, "CCSD(T)": 12.73}, {"member": "e⁻ + MoMeF5 → MoMeF4⁺ + F + 2 e⁻ (X = Me)", "note": "The triplet of MoMeF4⁺ lies too close to its singlet to be sure of its spin.", "ωB97M-V": 12.5, "PBE0-D3(BJ)": 12.4, "r²SCAN-D4": 12.61, "B2GP-PLYP-D3(BJ)": 12.45, "CCSD(T)": 12.51}, {"member": "e⁻ + Mo(iPr)F5 → Mo(iPr)F4⁺ (as loosely held pieces) + F + 2 e⁻ (X = iPr, isopropyl)", "note": "Mo(iPr)F4⁺ has 1 stretched or broken Mo–C bond (3.32 Å). Without the long bond, its pieces are MoF4 (Hirshfeld charge +0.46) and C3H7 (Hirshfeld charge +0.53). DFT tends to favour such a sharing of the charge falsely. So this value isn't comparable with an intact ion's. The methods disagree on the spin of Mo(iPr)F4⁺: the singlet is lower in r²SCAN-D4 and B2GP-PLYP-D3(BJ), by up to 0.43 eV. The relaxed Mo(iPr)F4⁺ is taken as the triplet in every method.", "ωB97M-V": 11.75, "PBE0-D3(BJ)": 11.9, "r²SCAN-D4": 12.58, "B2GP-PLYP-D3(BJ)": 12.07}, {"member": "e⁻ + Mo(tBu)F5 → Mo(tBu)F4⁺ (as loosely held pieces) + F + 2 e⁻ (X = tBu, tert-butyl)", "note": "Mo(tBu)F4⁺ has 1 stretched or broken Mo–C bond (3.96 Å). Without the long bond, its pieces are MoF4 (Hirshfeld charge +0.14) and C4H9 (Hirshfeld charge +0.86). So this value isn't comparable with an intact ion's. ", "ωB97M-V": 11.09, "PBE0-D3(BJ)": 11.2, "r²SCAN-D4": 11.86, "B2GP-PLYP-D3(BJ)": 11.45}, {"member": "e⁻ + Mo(CF3)F5 → Mo(CF3)F4⁺ (rearranged) + F + 2 e⁻ (X = CF3, trifluoromethyl)", "note": "Mo(CF3)F4⁺ has 1 stretched or broken Mo–C bond (3.28 Å) and 1 new C–F contact at a bonding distance (1.51 Å). So this value isn't comparable with an intact ion's.", "ωB97M-V": 12.39, "PBE0-D3(BJ)": 12.53, "r²SCAN-D4": 13.32, "B2GP-PLYP-D3(BJ)": 12.73}, {"member": "e⁻ + Mo(vinyl)F5 → Mo(vinyl)F4⁺ + F + 2 e⁻ (X = vinyl, vinyl)", "ωB97M-V": 12.23, "PBE0-D3(BJ)": 12.11, "r²SCAN-D4": 12.31, "B2GP-PLYP-D3(BJ)": 12.12}, {"member": "e⁻ + MoPhF5 → MoPhF4⁺ (rearranged) + F + 2 e⁻ (X = Ph)", "note": "MoPhF4⁺ has 1 stretched or broken Mo–F bond (3.47 Å), 1 new Mo–C contact at a bonding distance (2.27 Å) and 1 new C–F contact at a bonding distance (1.32 Å). So this value isn't comparable with an intact ion's. The methods disagree on the spin of MoPhF4⁺: the singlet is lower in r²SCAN-D4 and B2GP-PLYP-D3(BJ), by up to 0.53 eV. The relaxed MoPhF4⁺ is taken as the triplet in every method.", "ωB97M-V": 11.46, "PBE0-D3(BJ)": 11.49, "r²SCAN-D4": 12.27, "B2GP-PLYP-D3(BJ)": 11.85}, {"member": "e⁻ + Mo(SiH3)F5 → Mo(SiH3)F4⁺ (rearranged) + F + 2 e⁻ (X = SiH3, silyl)", "note": "Mo(SiH3)F4⁺ has 1 new Si–F contact at a bonding distance (1.75 Å). So this value isn't comparable with an intact ion's. CCSD(T) is unsure, since its triples move it by 0.78 eV for this value.", "ωB97M-V": 10.83, "PBE0-D3(BJ)": 10.97, "r²SCAN-D4": 11.59, "B2GP-PLYP-D3(BJ)": 10.96, "CCSD(T)": 10.99}, {"member": "e⁻ + Mo(SiMe3)F5 → Mo(SiMe3)F4⁺ (rearranged) + F + 2 e⁻ (X = SiMe3, trimethylsilyl)", "note": "Mo(SiMe3)F4⁺ has 1 new Si–F contact at a bonding distance (1.81 Å). So this value isn't comparable with an intact ion's.", "ωB97M-V": 10.32, "PBE0-D3(BJ)": 10.38, "r²SCAN-D4": 10.94, "B2GP-PLYP-D3(BJ)": 10.45}, {"member": "e⁻ + MoF6 → MoF5⁺ + F + 2 e⁻ (X = F)", "ωB97M-V": 13.77, "PBE0-D3(BJ)": 13.67, "r²SCAN-D4": 13.84, "B2GP-PLYP-D3(BJ)": 13.74, "CCSD(T)": 13.8}, {"member": "e⁻ + MoF5Cl → MoF4Cl⁺ + F + 2 e⁻ (X = Cl)", "ωB97M-V": 13.15, "PBE0-D3(BJ)": 13.06, "r²SCAN-D4": 13.25, "B2GP-PLYP-D3(BJ)": 13.11, "CCSD(T)": 13.17}, {"member": "e⁻ + MoF5(NCO) → MoF4(NCO)⁺ + F + 2 e⁻ (X = NCO, isocyanato)", "ωB97M-V": 12.87, "PBE0-D3(BJ)": 12.81, "r²SCAN-D4": 13.05, "B2GP-PLYP-D3(BJ)": 12.86}, {"member": "e⁻ + MoF5(NH2) → MoF4(NH2)⁺ + F + 2 e⁻ (X = NH2, amido)", "ωB97M-V": 12.61, "PBE0-D3(BJ)": 12.53, "r²SCAN-D4": 12.73, "B2GP-PLYP-D3(BJ)": 12.61, "CCSD(T)": 12.68}, {"member": "e⁻ + MoF5(NHMe) → MoF4(NHMe)⁺ + F + 2 e⁻ (X = NHMe, methylamido)", "ωB97M-V": 12.35, "PBE0-D3(BJ)": 12.25, "r²SCAN-D4": 12.44, "B2GP-PLYP-D3(BJ)": 12.36}, {"member": "e⁻ + MoF5(NHtBu) → MoF4(NHtBu)⁺ + F + 2 e⁻ (X = NHtBu, tert-butylamido)", "ωB97M-V": 11.91, "PBE0-D3(BJ)": 11.76, "r²SCAN-D4": 11.96, "B2GP-PLYP-D3(BJ)": 11.89}, {"member": "e⁻ + MoF5(hmds) → MoF4(hmds)⁺ + F + 2 e⁻ (X = hmds, bis(trimethylsilyl)amido)", "ωB97M-V": 10.85, "PBE0-D3(BJ)": 10.68, "r²SCAN-D4": 11.01, "B2GP-PLYP-D3(BJ)": 10.76}, {"member": "e⁻ + MoF5(OH) → MoF4(OH)⁺ + F + 2 e⁻ (X = OH, hydroxo)", "note": "MoF4(OH)⁺ keeps 2 imaginary modes, of up to 104i cm⁻¹, which pushing the atoms that way didn't remove.", "ωB97M-V": 12.99, "PBE0-D3(BJ)": 12.9, "r²SCAN-D4": 13.11, "B2GP-PLYP-D3(BJ)": 12.98, "CCSD(T)": 13.05}, {"member": "e⁻ + MoF5(SH) → MoF4(SH)⁺ + F + 2 e⁻ (X = SH, sulfanyl)", "ωB97M-V": 12.64, "PBE0-D3(BJ)": 12.59, "r²SCAN-D4": 12.81, "B2GP-PLYP-D3(BJ)": 12.66, "CCSD(T)": 12.7}, {"member": "e⁻ + MoF5(SMe) → MoF4(SMe)⁺ + F + 2 e⁻ (X = SMe, methanethiolato)", "ωB97M-V": 12.29, "PBE0-D3(BJ)": 12.22, "r²SCAN-D4": 12.43, "B2GP-PLYP-D3(BJ)": 12.3}], "agreement": {"margin": 0.05, "all methods": {"on_each_member's_sign": {"agree": 19, "disagree": 0}, "on_each_pair's_order": {"agree": 147, "disagree": 16, "too_close_to_tell": 8}}, "PBE0-D3(BJ) against ωB97M-V": {"on_each_member's_sign": {"agree": 19, "disagree": 0}, "on_each_pair's_order": {"agree": 161, "disagree": 4, "too_close_to_tell": 6}, "mean_difference": -0.0221, "mean_absolute_difference_as_percent_of_the_mean_size": 0.8, "mean_absolute_difference_in_changes_between_members_as_percent_of_their_mean_size": 12.1}, "r²SCAN-D4 against ωB97M-V": {"on_each_member's_sign": {"agree": 19, "disagree": 0}, "on_each_pair's_order": {"agree": 148, "disagree": 16, "too_close_to_tell": 7}, "mean_difference": 0.368, "mean_absolute_difference_as_percent_of_the_mean_size": 3.0, "mean_absolute_difference_in_changes_between_members_as_percent_of_their_mean_size": 36.3}, "B2GP-PLYP-D3(BJ) against ωB97M-V": {"on_each_member's_sign": {"agree": 19, "disagree": 0}, "on_each_pair's_order": {"agree": 158, "disagree": 6, "too_close_to_tell": 7}, "mean_difference": 0.0837, "mean_absolute_difference_as_percent_of_the_mean_size": 1.0, "mean_absolute_difference_in_changes_between_members_as_percent_of_their_mean_size": 17.7}, "CCSD(T) against ωB97M-V": {"on_each_member's_sign": {"agree": 8, "disagree": 0}, "on_each_pair's_order": {"agree": 24, "disagree": 0, "too_close_to_tell": 4}, "mean_difference": 0.0775, "mean_absolute_difference_as_percent_of_the_mean_size": 0.6, "mean_absolute_difference_in_changes_between_members_as_percent_of_their_mean_size": 8.8}}}, {"quantity": "the threshold at 0 K of dissociative attachment, with the electron on what remains, in eV", "methods_and_checks": ["A threshold is the least energy that an electron has to bring for the parts at rest, with no barrier or resonance calculated, and a negative one means that the step gives out energy. Single points in PySCF, in a triple-zeta basis with diffuse functions (quadruple zeta for CCSD(T)), on ωB97X-D3(BJ) structures, with a shared spin–orbit shift and, unless the value is vertical, zero-point energy. A member may never have been made. Each ion has the lowest form that any start reached. Other isomers weren't searched for, and may lie lower. Thresholds of attachment aren't checked against measurements."], "members": [{"member": "e⁻ + MoHF5 → MoHF4⁻ + F (X = H)", "note": "CCSD(T) is unsure, since its triples move it by 0.78 eV for this value.", "ωB97M-V": 0.06, "PBE0-D3(BJ)": 0.26, "r²SCAN-D4": 0.93, "B2GP-PLYP-D3(BJ)": 0.25, "CCSD(T)": 0.14}, {"member": "e⁻ + MoMeF5 → MoMeF4⁻ + F (X = Me)", "note": "CCSD(T) is unsure, since its triples move it by 0.79 eV for this value.", "ωB97M-V": 0.27, "PBE0-D3(BJ)": 0.46, "r²SCAN-D4": 1.16, "B2GP-PLYP-D3(BJ)": 0.46, "CCSD(T)": 0.36}, {"member": "e⁻ + Mo(iPr)F5 → Mo(iPr)F4⁻ + F (X = iPr, isopropyl)", "ωB97M-V": 0.5, "PBE0-D3(BJ)": 0.68, "r²SCAN-D4": 1.38, "B2GP-PLYP-D3(BJ)": 0.69}, {"member": "e⁻ + Mo(tBu)F5 → Mo(tBu)F4⁻ + F (X = tBu, tert-butyl)", "ωB97M-V": 0.42, "PBE0-D3(BJ)": 0.62, "r²SCAN-D4": 1.32, "B2GP-PLYP-D3(BJ)": 0.64}, {"member": "e⁻ + Mo(CF3)F5 → Mo(CF3)F4⁻ + F (X = CF3, trifluoromethyl)", "ωB97M-V": -0.47, "PBE0-D3(BJ)": -0.23, "r²SCAN-D4": 0.51, "B2GP-PLYP-D3(BJ)": -0.2}, {"member": "e⁻ + Mo(vinyl)F5 → Mo(vinyl)F4⁻ + F (X = vinyl, vinyl)", "ωB97M-V": 0.09, "PBE0-D3(BJ)": 0.28, "r²SCAN-D4": 0.95, "B2GP-PLYP-D3(BJ)": 0.35}, {"member": "e⁻ + MoPhF5 → MoPhF4⁻ + F (X = Ph)", "ωB97M-V": -0.06, "PBE0-D3(BJ)": 0.15, "r²SCAN-D4": 0.85, "B2GP-PLYP-D3(BJ)": 0.27}, {"member": "e⁻ + Mo(SiH3)F5 → Mo(SiH3)F4⁻ + F (X = SiH3, silyl)", "note": "CCSD(T) is unsure, since its triples move it by 0.64 eV for this value.", "ωB97M-V": 0.16, "PBE0-D3(BJ)": 0.24, "r²SCAN-D4": 0.81, "B2GP-PLYP-D3(BJ)": 0.29, "CCSD(T)": 0.2}, {"member": "e⁻ + Mo(SiMe3)F5 → Mo(SiMe3)F4⁻ + F (X = SiMe3, trimethylsilyl)", "ωB97M-V": 0.68, "PBE0-D3(BJ)": 0.73, "r²SCAN-D4": 1.29, "B2GP-PLYP-D3(BJ)": 0.72}, {"member": "e⁻ + MoF6 → MoF5⁻ + F (X = F)", "note": "CCSD(T) is unsure, since its triples move it by 1.05 eV for this value.", "ωB97M-V": 0.19, "PBE0-D3(BJ)": 0.43, "r²SCAN-D4": 1.28, "B2GP-PLYP-D3(BJ)": 0.52, "CCSD(T)": 0.34}, {"member": "e⁻ + MoF5Cl → MoF4Cl⁻ + F (X = Cl)", "note": "CCSD(T) is unsure, since its triples move it by 1.11 eV for this value.", "ωB97M-V": -0.5, "PBE0-D3(BJ)": -0.2, "r²SCAN-D4": 0.65, "B2GP-PLYP-D3(BJ)": -0.04, "CCSD(T)": -0.26}, {"member": "e⁻ + MoF5(NCO) → MoF4(NCO)⁻ + F (X = NCO, isocyanato)", "note": "ωB97M-V lies 0.33 eV outside the other functionals' range for this value, so the main value is unsure. In smaller compounds of transition metals where it did so, CCSD(T) usually lay towards the others.", "ωB97M-V": -0.31, "PBE0-D3(BJ)": 0.02, "r²SCAN-D4": 0.87, "B2GP-PLYP-D3(BJ)": 0.15}, {"member": "e⁻ + MoF5(NH2) → MoF4(NH2)⁻ + F (X = NH2, amido)", "note": "CCSD(T) is unsure, since its triples move it by 0.97 eV for this value.", "ωB97M-V": 0.45, "PBE0-D3(BJ)": 0.69, "r²SCAN-D4": 1.47, "B2GP-PLYP-D3(BJ)": 0.83, "CCSD(T)": 0.67}, {"member": "e⁻ + MoF5(NHMe) → MoF4(NHMe)⁻ + F (X = NHMe, methylamido)", "ωB97M-V": 0.61, "PBE0-D3(BJ)": 0.87, "r²SCAN-D4": 1.64, "B2GP-PLYP-D3(BJ)": 1.05}, {"member": "e⁻ + MoF5(NHtBu) → MoF4(NHtBu)⁻ + F (X = NHtBu, tert-butylamido)", "ωB97M-V": 0.53, "PBE0-D3(BJ)": 0.78, "r²SCAN-D4": 1.54, "B2GP-PLYP-D3(BJ)": 1.0}, {"member": "e⁻ + MoF5(hmds) → MoF4(hmds)⁻ + F (X = hmds, bis(trimethylsilyl)amido)", "ωB97M-V": 0.39, "PBE0-D3(BJ)": 0.62, "r²SCAN-D4": 1.41, "B2GP-PLYP-D3(BJ)": 0.84}, {"member": "e⁻ + MoF5(OH) → MoF4(OH)⁻ + F (X = OH, hydroxo)", "note": "CCSD(T) is unsure, since its triples move it by 1.00 eV for this value.", "ωB97M-V": 0.33, "PBE0-D3(BJ)": 0.56, "r²SCAN-D4": 1.36, "B2GP-PLYP-D3(BJ)": 0.66, "CCSD(T)": 0.47}, {"member": "e⁻ + MoF5(SH) → MoF4(SH)⁻ + F (X = SH, sulfanyl)", "note": "CCSD(T) is unsure, since its triples move it by 1.04 eV for this value.", "ωB97M-V": -0.19, "PBE0-D3(BJ)": 0.08, "r²SCAN-D4": 0.86, "B2GP-PLYP-D3(BJ)": 0.29, "CCSD(T)": 0.07}, {"member": "e⁻ + MoF5(SMe) → MoF4(SMe)⁻ + F (X = SMe, methanethiolato)", "ωB97M-V": 0.05, "PBE0-D3(BJ)": 0.33, "r²SCAN-D4": 1.11, "B2GP-PLYP-D3(BJ)": 0.58}], "agreement": {"margin": 0.05, "all methods": {"on_each_member's_sign": {"agree": 13, "disagree": 5, "too_close_to_tell": 1}, "on_each_pair's_order": {"agree": 132, "disagree": 14, "too_close_to_tell": 25}}, "PBE0-D3(BJ) against ωB97M-V": {"on_each_member's_sign": {"agree": 15, "disagree": 2, "too_close_to_tell": 2}, "on_each_pair's_order": {"agree": 154, "disagree": 2, "too_close_to_tell": 15}, "mean_difference": 0.219, "mean_absolute_difference_as_percent_of_the_mean_size": 66.6, "mean_absolute_difference_in_changes_between_members_as_percent_of_their_mean_size": 17.8}, "r²SCAN-D4 against ωB97M-V": {"on_each_member's_sign": {"agree": 13, "disagree": 5, "too_close_to_tell": 1}, "on_each_pair's_order": {"agree": 138, "disagree": 11, "too_close_to_tell": 22}, "mean_difference": 0.957, "mean_absolute_difference_as_percent_of_the_mean_size": 290.6, "mean_absolute_difference_in_changes_between_members_as_percent_of_their_mean_size": 40.0}, "B2GP-PLYP-D3(BJ) against ωB97M-V": {"on_each_member's_sign": {"agree": 14, "disagree": 3, "too_close_to_tell": 2}, "on_each_pair's_order": {"agree": 140, "disagree": 10, "too_close_to_tell": 21}, "mean_difference": 0.324, "mean_absolute_difference_as_percent_of_the_mean_size": 98.2, "mean_absolute_difference_in_changes_between_members_as_percent_of_their_mean_size": 39.6}, "CCSD(T) against ωB97M-V": {"on_each_member's_sign": {"agree": 7, "disagree": 1}, "on_each_pair's_order": {"agree": 26, "disagree": 0, "too_close_to_tell": 2}, "mean_difference": 0.152, "mean_absolute_difference_as_percent_of_the_mean_size": 56.7, "mean_absolute_difference_in_changes_between_members_as_percent_of_their_mean_size": 27.6}}}]}